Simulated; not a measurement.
{"formula": "Sc4CCl5", "space_group": "C2/m", "property": "plasma frequency and Fermi velocity", "method": {"name": "r²SCAN", "program": "The DFT code and BoltzTraP2 26.3.1", "known_error": "In our tests on 28 metals, its plasma frequencies missed the measured ones by 13% in the median and were mostly too high, most of all in the magnets Fe and FeSn, at 1.7 and 2.6 times the measured."}, "notes": ["The sums over the Fermi surface are at 300 K, without spin–orbit coupling. The plasma frequency is Drude's, unscreened. All electrons are taken to have one mean free path λ, which isn't calculated. Correlations that make electrons heavier are left out."], "caution": "Some of these results are doubtful; see the notes after them.", "values": {"plasma_frequency_eV": 2.02, "rms_fermi_velocity_1e5_m_per_s": 2.74, "resistivity_times_mean_free_path_1e-16_ohm_m2": 38.0, "lowest_plasma_frequency_eV": 0.65, "highest_plasma_frequency_eV": 3.34, "resistivity_times_mean_free_path_along_best_axis_1e-16_ohm_m2": 14.9, "resistivity_times_mean_free_path_along_worst_axis_1e-16_ohm_m2": 207}, "structure": {"cell": {"a": 15.986, "b": 3.498, "c": 7.276, "beta": 103.39}, "sites": [["Sc", "4i", 0.1413, 0, 0.0763], ["Sc", "4i", 0.4998, 0, 0.206], ["C", "2a", 0, 0, 0], ["Cl", "2c", 0, 0, 0.5], ["Cl", "4i", 0.33, 0, 0.1633], ["Cl", "4i", 0.3354, 0, 0.6643]], "relaxed_in": "r²SCAN", "starting_structure": "a calculated one, made by putting other elements into a structure from the Materials Project or the Crystallography Open Database and relaxing it with the learned potential PET-OMat"}, "ground_state": {"method": "r²SCAN", "program": "dft", "energy_above_hull_meV_per_atom": 0, "magnetic_order": "none"}, "notes_on_the_results": {"notes": ["The plasma frequency is 3.34 eV along b, 0.76 at 26° from [10−1] and 0.65 at 15° from [101], with a root mean square of 2.02. On their own k-mesh, these sums have 0.41 states per eV and atom at the Fermi level.", "The resistivity times λ is 14.9 × 10⁻¹⁶ Ω m² along b, 145 at 6° from a and 207 at 6° from the normal to the ab plane, with a harmonic mean of 38.0.", "A check of the slopes at some points suggests that the interpolation makes the plasma frequency about 3% too low.", "Its free electrons move almost only along one direction. Such a metal often opens a gap by a Peierls distortion, which needs a larger cell or less symmetry than the relaxation allows."]}, "run_times": {"this_property": ["r²SCAN single point with band energies, 15 runs (10 atoms, 240 k-points): from 7 s (bands at 320 k-points) to 83 s (bands at 3,604 k-points) on 16 vCPUs, summing to 7.6 min.", "BoltzTraP2, band interpolation and Boltzmann transport, 4 runs (10 atoms, 3 bands): from 2 s (109 irreducible k-points) to 28 s (2,269 irreducible k-points) on 4 vCPUs (AMD EPYC), summing to 35 s.", "BoltzTraP2, band interpolation and Boltzmann transport, 2 runs (10 atoms, 3 bands): 88 s (6,464 irreducible k-points) and 11 min (14,418 irreducible k-points) on 32 vCPUs.", "Together these used 8.6 vCPU-hours."]}}